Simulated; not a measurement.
{"formula": "K4Nb6O17", "space_group": "Pnma", "property": "relaxed structure and ground state", "method": {"name": "rev-vdW-DF2", "program": "VASP 6.6.1", "in_general": "The crystal is relaxed with density functional theory in VASP, a plane-wave PAW code, using rev-vdW-DF2, a nonlocal van der Waals functional, with spin. DFT starts from a learned potential's guess (PET-MAD or PET-OMat) where that lies near the starting structure, and from the starting structure too where the guess goes far. A few collinear magnetic orders are tried wherever a moment survives, and the relaxation keeps the starting symmetry unless such an order lowers it. All this is at 0 K, for perfectly ordered crystals, without zero-point energy, spin–orbit coupling or a Hubbard U. VASP gives the energies, forces and stresses, and our own optimiser moves the atoms and the cell, with the stress corrected for the finite cutoff."}, "caution": "Some of these results are doubtful; see the notes after them.", "structure": {"cell": {"a": 33.03, "b": 7.852, "c": 6.495}, "sites": [["K", "4c", 0.0197, 0.25, 0.2187], ["K", "4c", 0.0845, 0.25, 0.6643], ["K", "4c", 0.2172, 0.25, 0.3483], ["K", "4c", 0.2809, 0.25, 0.8459], ["Nb", "4c", 0.4049, 0.25, 0.358], ["Nb", "4c", 0.4519, 0.25, 0.8142], ["Nb", "8d", 0.1257, 0.0067, 0.2344], ["Nb", "8d", 0.1751, 0.0023, 0.7915], ["O", "4c", 0.0045, 0.25, 0.6276], ["O", "4c", 0.12, 0.25, 0.2117], ["O", "4c", 0.1698, 0.25, 0.7744], ["O", "4c", 0.3421, 0.25, 0.2833], ["O", "4c", 0.3806, 0.25, 0.6946], ["O", "4c", 0.4293, 0.25, 0.1046], ["O", "4c", 0.455, 0.25, 0.51], ["O", "8d", 0.0675, 0.5113, 0.3059], ["O", "8d", 0.1085, 0.5115, 0.9099], ["O", "8d", 0.1486, 0.0029, 0.4961], ["O", "8d", 0.1797, 0.5028, 0.0909], ["O", "8d", 0.2261, 0.5241, 0.7057]], "relaxed_in": "rev-vdW-DF2", "starting_structure": "a measured one from the Crystallography Open Database", "before_relaxation": {"space_group": "Pna2_1", "cell": {"a": 33.21, "b": 6.46, "c": 7.83}, "sites": [["K", "4a", 0.0214, 0.2052, 0], ["K", "4a", 0.0819, 0.6661, 0.0043], ["K", "4a", 0.2177, 0.3547, 0.0033], ["K", "4a", 0.2209, 0.3489, 0.5058], ["Nb", "4a", 0.0499, 0.3198, 0.4928], ["Nb", "4a", 0.0954, 0.8631, 0.4925], ["Nb", "4a", 0.1252, 0.2442, 0.7553], ["Nb", "4a", 0.1272, 0.2325, 0.2395], ["Nb", "4a", 0.1741, 0.7941, 0.2464], ["Nb", "4a", 0.1741, 0.7983, 0.7542], ["O", "4a", 0.004, 0.6252, 0.9784], ["O", "4a", 0.0426, 0.017, 0.5188], ["O", "4a", 0.0683, 0.29, 0.24], ["O", "4a", 0.068, 0.3289, 0.7314], ["O", "4a", 0.0737, 0.6126, 0.4762], ["O", "4a", 0.1026, 0.9271, 0.2657], ["O", "4a", 0.1099, 0.9082, 0.7353], ["O", "4a", 0.1169, 0.2186, 0.9975], ["O", "4a", 0.1209, 0.1888, 0.4943], ["O", "4a", 0.1445, 0.5024, 0.7411], ["O", "4a", 0.1536, 0.4838, 0.2353], ["O", "4a", 0.1561, 0.777, 0.5152], ["O", "4a", 0.1676, 0.7673, 0.0042], ["O", "4a", 0.1783, 0.0952, 0.7489], ["O", "4a", 0.1902, 0.0843, 0.2451], ["O", "4a", 0.2219, 0.7217, 0.7111], ["O", "4a", 0.2279, 0.7214, 0.268]]}}, "values": {"volume_Å3_per_atom": 15.6, "density_g_per_cm3": 3.89, "formation_energy_eV_per_atom": -2.727, "band_gap_eV": 2.86, "least_direct_gap_eV": 2.86, "magnetic_order": "none"}, "measured": ["The calculation began from the structure of COD 1001842 (Gasperin and Bihan, Journal of Solid State Chemistry, 1982, doi:10.1016/0022-4596(82)90251-1)."], "notes_on_the_results": {"notes": ["Relaxed K₄Nb₆O₁₇: space group Pnma, 108 atoms in the primitive cell, 15.60 Å³ per atom, 3.89 g/cm³", "The crystal began in space group Pna2_1 with 108 atoms in the primitive cell, and ended within 0.03 Å of this higher symmetry.", "Neighbours: K1 has 5 O (4 at 2.60 to 2.70 and 1 at 3.20 Å) [1 more O at 3.32 Å]. K2 has 9 O at 2.65 to 3.17 Å [1 more O at 3.74 Å]. K3 has 9 O at 2.74 to 3.18 Å [1 more O at 3.33 Å]. K4 has 8 O at 2.87 to 3.21 Å [2 more O at 3.44 to 3.49 Å]. Nb1 and Nb3 have 6 O at 1.83 to 2.33 Å [NbO₆ octahedron, uneven bonds, angles 76 to 105°]. Nb2 has 6 O (5 at 1.78 to 2.03 and 1 at 2.48 Å) [NbO₆ octahedron, uneven bonds, angles 72 to 109°]. Nb4 has 6 O at 1.79 to 2.33 Å [NbO₆ octahedron, uneven bonds, angles 73 to 104°]. O1 has 1 Nb at 1.78 Å and 2 K at 2.65 and 2.70 Å. O2 and O6 have 2 Nb at 1.83 to 2.03 Å (166 to 176° apart) and 1 K at 3.17 to 3.20 Å. O3 has 2 Nb at 1.96 Å (168° apart) and 2 K at 2.91 and 3.18 Å. O4 has 3 Nb (2 at 2.06 and 1 at 2.13 Å). O5 has 4 Nb (2 at 2.04, 1 at 2.33 and 1 at 2.48 Å, the nearest two 161° apart). O7 has 2 Nb at 1.93 and 1.98 Å (118° apart) and 1 K at 2.60 Å. O8 has 2 Nb at 1.98 Å (113° apart) and 2 K at 2.65 and 3.15 Å. O9 has 3 Nb (1 at 1.95, 1 at 2.19 and 1 at 2.33 Å) and 1 K at 2.72 Å. O10 has 2 Nb at 1.86 and 2.11 Å (179° apart) and 3 K (1 at 3.07, 1 at 3.13 and 1 at 3.21 Å). O11 has 2 Nb at 1.95 and 2.01 Å (113° apart) and 2 K at 2.87 and 2.88 Å. O12 has 1 Nb at 1.79 Å and 4 K at 2.74 to 3.18 Å. The shortest Nb–Nb distance is 3.30 Å, K–K 3.60 Å and K–Nb 3.65 Å.", "This relaxation began from a learned potential's guess, far from the starting structure, from which the calculation couldn't be completed.", "Formation energy: −2.727 eV per atom, from bcc K (space group Im-3m), bcc Nb (space group Im-3m) and O₂ molecules.", "Magnetism: no moments survive from a start with parallel spins.", "Band gap (rev-vdW-DF2): 2.86 eV, direct, at Γ. The valence bands are as high at a point near k = (0, 0, 0.2), to within 0.01 eV. Here k is in the reciprocal axes of the conventional cell."]}, "run_times": {"this_calculation": ["The learned potential PET-MAD, first guess at the structure, which DFT may not use (108 atoms): 39 s on 4 vCPUs (AMD EPYC).", "VASP, rev-vdW-DF2 single point, 2 runs (108 atoms, 9 k-points, spin-polarised, light settings): 46 to 49 min each on 32 vCPUs (AMD EPYC).", "The learned potential PET-OMat, finite-difference Hessian to precondition DFT's relaxation, 3 runs (108 atoms): 48 to 55 s each on 4 vCPUs (AMD EPYC), summing to 2.6 min.", "VASP, rev-vdW-DF2 relaxation, 2 runs (108 atoms): 4.5 h (18 k-points, 3 steps) and 6.9 h (9 k-points, 11 steps) on 32 vCPUs (AMD EPYC).", "VASP, rev-vdW-DF2 relaxation, unfinished (108 atoms, 6 k-points): 10 h on 32 vCPUs (AMD EPYC).", "VASP, rev-vdW-DF2 single point with band energies (108 atoms, 12 k-points, bands at 52 k-points): 6.3 h on 32 vCPUs (AMD EPYC).", "Together these used 939 vCPU-hours."]}}